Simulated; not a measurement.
{"formula": "Ca2AgHgF8", "space_group": "P-1", "property": "refractive index and optical absorption", "method": {"name": "r²SCAN by independent particles, moved to HSE06's gap, without excitons, local fields, phonons or spin–orbit coupling", "program": "dft", "known_error": "We have no test on magnets, and in our tests on 54 other crystals with direct gaps over 1.2 eV, it missed the refractive index measured below the gap by 3% on average."}, "notes": ["The onsets share the error of HSE06's gap. We have no test on such magnets, and in our tests on 44 magnetic insulators of 3d metals HSE06 missed the measured gap by 0.7 eV on average.", "The remaining notes are on the crystal's structure and ground state.", "r²SCAN can choose the wrong magnetic order, or give one to a crystal that really has none."], "caution": "Some of these results are doubtful; see the notes after them.", "values": {"refractive_index_at_long_wavelengths": 1.62, "electronic_permittivity": 2.63, "refractive_index_at_589_nm": 1.65, "refractive_index_at_589_nm_by_polarisation": {"at 46° from b": 1.56, "at 43° from c": 1.66, "at 44° from b": 1.73}, "birefringence_at_long_wavelengths": 0.14, "birefringence_at_589_nm": 0.169, "abbe_number": 23, "onset_of_direct_absorption_at_1_per_μm_eV": 3.09, "onset_above_band_gap_eV": 0.02, "onset_of_direct_absorption_at_10_per_μm_eV": 4.77, "direct_absorption_at_589_nm_per_μm": 0, "efficiency_of_an_ideal_solar_cell_0.5_μm_thick_by_direct_absorption_percent": 2.9}, "structure": {"cell": {"a": 3.905, "b": 5.478, "c": 7.811, "alpha": 85.84, "beta": 89.82, "gamma": 85.96}, "sites": [["Ag", "1a", 0, 0, 0], ["Ca", "2i", 0.5009, 0.4924, 0.7513], ["Hg", "1b", 0, 0, 0.5], ["F", "2i", 0.0235, 0.2854, 0.2692], ["F", "2i", 0.0375, 0.2256, 0.7697], ["F", "2i", 0.4406, 0.7472, 0.984], ["F", "2i", 0.4819, 0.7426, 0.4857]], "relaxed_in": "r²SCAN", "starting_structure": "a calculated one from the Alexandria database"}, "ground_state": {"method": "r²SCAN", "program": "dft", "energy_above_hull_meV_per_atom": 23, "magnetic_order": "antiferromagnetic", "kind_of_order_is_decided_in_this_method": false}, "notes_on_the_results": {"notes": ["Every transition is moved up by 1.71 eV, which makes the least direct gap 3.09 eV, as in HSE06. The band gap in HSE06 is 3.07 eV, and without phonons nothing is absorbed between the two.", "The transition across r²SCAN's least direct gap is forbidden or nearly so: its Kane energy 2|p|²/m is under 0.01 eV. No transition at that point up to 3.0 eV higher has a mean Kane energy of 1 eV.", "Some polarisation reaches 1 per μm at 3.09 eV, and each has done so by 3.49 eV. But they don't all reach it at once until 4.20 eV.", "Up to 10 eV, the mean ε₂, smoothed by 0.1 eV, has peaks of 1.2 at 5.9 eV and 1.0 at 7.6 eV.", "Sunlight (AM1.5G) offers 1.5 mA/cm² above the band gap of 3.07 eV, of which a film 500 nm thick on a mirror, with no reflection at its front, absorbs 1.1. With only the radiative loss of a perfect absorber with that gap, a film's efficiency would be 2.9%. That is as uncertain as the absorption near the edge.", "The shift exceeds the gap that it corrects, so the strength of the absorption near the edge is uncertain. Where that absorption is strong, the index is uncertain too, even at long wavelengths. In a magnet one shift for all transitions is crude, and those within an ion's own shell, which colour many such crystals, are missing. If p, d or f levels of Hg form a band edge, spin–orbit coupling mixes them, which can brighten a weak or forbidden transition, though not one that parity forbids, and can shrink the spread between polarisations.", "The remaining notes are on the crystal's structure and ground state.", "The magnetic order is undecided, since the lowest states are too close to rank with confidence.", "The gap depends on the order: in r²SCAN and on the same k-points, another state, with a net moment of 1.0 μB per formula unit, has a gap that is 0.10 eV narrower.", "Without a U, the gap in r²SCAN of a compound with moments on an open d shell can be several times too narrow."]}, "run_times": {"this_property": ["HSE06 single point with band energies (24 atoms, 24 k-points, bands at 6 k-points, spin-polarised): 70 s on 16 vCPUs (Intel Xeon).", "r²SCAN single point with independent-particle optics (24 atoms, 120 k-points, 60-point k-mesh for the optics, 207 bands, k·p interpolation between the k-points, spin-polarised): 2.9 min on 16 vCPUs (Intel Xeon).", "r²SCAN single point with independent-particle optics (24 atoms, 120 k-points, 1 k-point for the optics, 51 empty bands, spin-polarised): 58 s on 16 vCPUs (Intel Xeon).", "Together these used 81 vCPU-minutes."]}}